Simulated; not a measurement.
{"formula": "MgH4C4O6", "space_group": "C2/c", "property": "surface energy and band edges", "of": {"face": "(1 1 -1)", "termination": "MgH, with 2 O at 0.14 Å beneath it as cut"}, "method": {"name": "r²SCAN on a slab, with HSE06 for the band edges that are marked so", "program": "dft", "known_error": "In our tests on ten faces, ionisation energies were on average 0.4 eV off in HSE06 and 0.8 in r²SCAN, and up to 1.1 and 1.7 too low (MgO), and seven faces' affinities 0.3 and 0.4 eV off on average, and up to 0.9 and 1.2; the surface energy is untested."}, "notes": ["The band edges are the crystal's own, and leave out the face's states in the gap.", "The cut breaks 7.3 Mg–O (2.08 to 2.10 Å) bonds per nm², for the two new faces together.", "The slab is bare and stoichiometric. A learned potential (PET-OMat) chose its cut and starting positions, from which r²SCAN relaxed it, with its middle held. A reconstruction may have been missed.", "The remaining notes are on the crystal's structure and ground state.", "The gap in r²SCAN is typically 20 to 30% too narrow, by our tests."], "structure": {"cell": {"a": 6.774, "b": 9.36, "c": 9.437, "beta": 108.1}, "sites": [["Mg", "4e", 0, 0.1434, 0.25], ["H", "8f", 0.0956, 0.1609, 0.5556], ["H", "8f", 0.0722, 0.3534, 0.9248], ["C", "8f", 0.1538, 0.283, 0.0166], ["C", "8f", 0.2271, 0.3695, 0.1608], ["O", "8f", 0.0215, 0.1733, 0.0372], ["O", "8f", 0.2123, 0.0061, 0.8457], ["O", "8f", 0.2242, 0.3047, 0.2782]], "relaxed_in": "r²SCAN", "starting_structure": "a measured one from the Crystallography Open Database", "slab": {"atoms": 90, "thickness_A": 15.6, "surface_cell": {"a": 5.78, "b": 9.76, "gamma": 76.7}}}, "values": {"surface_energy_J_per_m2": 0.5, "ionisation_energy_eV": 6.87, "electron_affinity_eV": 2.14, "ionisation_energy_hse06_eV": 7.73, "electron_affinity_hse06_eV": 1.69, "gap_at_face_eV": 4.28, "filled_surface_states_above_valence_top_eV": 0.45, "tensile_surface_stress_averaged_over_directions_N_per_m": -0.2, "outer_atoms_move_out_from_slab_middle_A": {"H": -0.04, "Mg": -0.44}}, "ground_state": {"method": "r²SCAN", "program": "dft", "energy_above_hull_meV_per_atom": 137, "magnetic_order": "none"}, "run_times": {"this_property": ["The learned potential PET-OMat, first guess at the structure, which DFT may not use (30 atoms): 11 s on 4 vCPUs (AMD EPYC).", "The learned potential PET-OMat, screening and relaxations of candidate slabs, 3 runs (at most 128 atoms): from 3.7 min (1 face) to 18 min (13 faces) on 16 vCPUs, summing to 28 min.", "r²SCAN relaxation in a fixed cell, 7 runs (cell with vacuum): from 23 s (60 atoms, 6 k-points, 9 steps) to 1.9 min (90 atoms, 28 k-points, 9 steps) on 16 vCPUs (Intel Xeon), summing to 5.6 min.", "r²SCAN single point, 10 runs: from 12 s (60 atoms, 6 k-points, cell with vacuum) to 1.8 min (90 atoms, 60 k-points, cell with vacuum) on 16 vCPUs (Intel Xeon), summing to 7.3 min.", "r²SCAN single point, 2 runs (30 atoms): 16 s (48 k-points) and 19 s (60 k-points) on 4 vCPUs (Intel Xeon).", "r²SCAN single point with band energies, 2 runs (bands at 22 k-points, cell with vacuum): 40 s (90 atoms, 12 k-points) and 1.7 min (150 atoms, 8 k-points) on 16 vCPUs (Intel Xeon).", "r²SCAN single point with band energies, 2 runs (30 atoms, bands at 1 k-point): 8 s (18 k-points) and 8 s (30 k-points) on 4 vCPUs (Intel Xeon).", "HSE06 single point with band energies (30 atoms, 18 k-points, bands at 3 k-points): 14 s on 16 vCPUs (Intel Xeon).", "HSE06 single point, 3 runs (cell with vacuum): from 61 s (60 atoms, 6 k-points) to 2.2 min (90 atoms, 6 k-points) on 16 vCPUs (Intel Xeon), summing to 4.6 min.", "Together these used 13 vCPU-hours.", "These runs were for 3 cuts of its faces together."]}}